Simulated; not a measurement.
{"formula": "CsTl2V3F12", "space_group": "R-3m", "property": "band gap", "method": {"name": "HSE06, without phonons or spin–orbit coupling, but for the values that name the coupling", "program": "dft", "known_error": "In our tests on 44 magnetic insulators of 3d metals, HSE06 missed the measured gap, mostly an edge of absorption, by 0.7 eV on average, and was usually too wide."}, "notes": ["Excitations within a partly filled d shell can absorb light far below this gap.", "That is with the moments along c, and is only an estimate, since a magnet's band edges may be other states in the two methods.", "Coordinates of k are in the reciprocal axes of the conventional cell.", "The remaining notes are on the crystal's structure and ground state.", "r²SCAN+U can choose the wrong magnetic order, or give one to a crystal that really has none."], "caution": "The crystal's structure or ground state is in some doubt; see the notes after the results.", "values": {"band_gap_eV": 3.18, "gap_type": "direct", "valence_top_at": "zone-boundary point k = (0, 0, 1.5)", "conduction_bottom_at": "zone-boundary point k = (0, 0, 1.5)", "least_direct_gap_eV": 3.18, "band_gap_with_spin_orbit_eV": 3.18, "sizes_of_the_largest_moments_within_atomic_spheres_μB": {"V": 1.52}}, "structure": {"cell": {"a": 7.517, "c": 18.834}, "sites": [["Cs", "3a", 0, 0, 0], ["Tl", "6c", 0, 0, 0.3641], ["V", "9d", 0.5, 0, 0.5], ["F", "18h", 0.1241, 0.8759, 0.1481], ["F", "18h", 0.1331, 0.8669, 0.7357]], "relaxed_in": "r²SCAN+U (U = 1 eV on V)", "starting_structure": "a calculated one from the Alexandria database"}, "ground_state": {"method": "r²SCAN+U", "program": "dft", "energy_above_hull_meV_per_atom": 23, "band_gap_eV": 1.37, "band_gap_with_spin_orbit_eV": 1.37, "magnetic_order": "ferromagnetic", "kind_of_order_is_decided_in_this_method": false}, "notes_on_the_results": {"notes": ["Both edges belong to the majority spin.", "Spin–orbit coupling doesn't change the gap in r²SCAN+U on this structure, and so is taken not to change HSE06's.", "The remaining notes are on the crystal's structure and ground state.", "The magnetic order is undecided, since the lowest states are too close to rank with confidence."]}, "run_times": {"this_property": ["HSE06 single point with band energies (18 atoms, 3×3×3 k-mesh, bands at 4 k-points, spin-polarised): 1.7 min on 16 vCPUs (Intel Xeon)."]}}